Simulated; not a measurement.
{"formula": "K3CeF8", "space_group": "Pm-3m", "property": "band gap", "method": {"name": "HSE06, without phonons or spin–orbit coupling", "program": "The DFT code, with its own PAW data", "known_error": "We have no test on such magnets, and in our tests on 44 magnetic insulators of 3d metals HSE06 missed the measured gap by 0.7 eV on average."}, "notes": ["The remaining notes are on the crystal's structure and ground state.", "r²SCAN leaves the 4f electron of trivalent Ce at the Fermi level, which can make an insulator a metal. A partly filled 4f shell has several states in r²SCAN, and a calculation can end in one that is up to 0.1 eV per atom above the lowest.", "Without a U, r²SCAN can turn an insulating oxide or halide with moments into a metal.", "r²SCAN can give a metal moments that are too large, or that the real one lacks, and can choose the wrong order."], "structure": {"cell": {"a": 5.944}, "sites": [["K", "3c", 0, 0.5, 0.5], ["Ce", "1a", 0, 0, 0], ["F", "8g", 0.2205, 0.2205, 0.2205]], "relaxed_in": "r²SCAN", "starting_structure": "a calculated one from the Alexandria database"}, "values": {"band_gap_eV": 0.3, "gap_type": null, "least_direct_gap_eV": null, "sizes_of_the_largest_moments_within_atomic_spheres_μB": {"F": 0.14}}, "ground_state": {"method": "r²SCAN", "program": "dft", "energy_above_hull_meV_per_atom": 58, "band_gap_eV": 0.0, "magnetic_order": "ferromagnetic", "kind_of_order_is_decided_in_this_method": false}, "notes_on_the_results": {"notes": ["By itself the majority spin has a gap of 5.23 eV, and the minority spin one of 0.30.", "The band edges were sought over the whole zone, but the least direct gap wasn't.", "HSE06's state is the lowest that the DFT code found in a search among other orbitals, spin states and valences, in the ground state's cell and magnetic order.", "It lies 13 meV per atom below the state that HSE06 reaches without a search, which has no gap.", "Its electrons have less symmetry than the structure, which wasn't relaxed in that state.", "A distortion would probably widen the gap.", "The search can miss a lower state, and doesn't try orders of the charges or orbitals that need a larger cell.", "The gap is from a k-mesh of 125 points, and changes by under 1% on one of 343.", "The remaining notes are on the crystal's structure and ground state.", "The ground state's Fermi level lies about 0.1 eV below a gap of about 3.0 eV, with 1 hole between them for every 12 atoms."]}, "run_times": {"this_property": ["HSE06 single point (12 atoms, 5×5×5 k-mesh, spin-polarised): 35 s on 16 vCPUs (Intel Xeon).", "HSE06 search for a lower state of the electrons (12 atoms, 5×5×5 k-mesh, spin-polarised): 7.8 min on 16 vCPUs (Intel Xeon).", "HSE06 single point with a search for the band edges (12 atoms, 5×5×5 k-mesh, spin-polarised): 50 s on 16 vCPUs (Intel Xeon).", "HSE06 single point with a search for the band edges, on a denser k-mesh (12 atoms, 7×7×7 k-mesh, spin-polarised): 93 s on 16 vCPUs (Intel Xeon).", "Together these used 2.9 vCPU-hours."]}}